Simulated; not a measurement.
{"step": "Hdmap* → dmap* + H*", "abbreviations": {"Hdmap": "1-dimethylamino-2-propanol, C5H13NO", "dmap": "1-dimethylamino-2-propoxide, C5H12NO"}, "face": "η₂-CuAl(001)", "about": "Part of a network of reactions for the thermal atomic layer deposition of CuAl on itself. The slab was cut from the crystal at rev-vdW-DF2's lattice (a = 12.064, b = 4.085, c = 6.914 Å), and is 11.3 Å thick, with its lowest 70% of atoms held and Al and Cu outermost. That cell is monoclinic, with β = 124.9°. In rev-vdW-DF2 it had the lowest surface energy of 43 endings of 6 low-index faces that aren't polar, each in its smallest cell, at chemical potentials midway between those of the film's equilibria with its two neighbouring solids. In rev-vdW-DF2's tests of this slab with Cl, CO and an adatom, a finer k-mesh than the energies' moved an energy of adsorption by up to 0.02 eV (1.6%), a wider cell (where the site was the same) by 0.01 eV (1.1%), and more held layers by 0.05 eV (3.6%), where the percentages are of those energies' mean size. The film is taken to be this form of the crystal, though it may grow in another, or be amorphous.", "method": "Plane-wave PAW DFT in our DFT code. rev-vdW-DF2 made the structures and vibrations, from starts that learned potentials proposed, and r²SCAN+rVV10, optB88-vdW and RPBE are single points on those structures. optB88-vdW is close kin to rev-vdW-DF2, so their agreement shows little, and RPBE has no dispersion, so it binds large fragments too weakly. A star marks what is adsorbed. Each fragment is alone in its cell on a clean face, where a film that grows is crowded and rough. Energies are electronic, with no zero-point energy unless they say so. The slab is Al60Cu55, with its lowest 80 atoms held, in a cell of 1.23 nm² by 30 Å, with a dipole correction. Its k-mesh is 2×2 shifted for structures and 3×3 shifted for energies, which are extrapolated from a Gaussian smearing of 0.2 eV. Each energy had a search for lower electronic states. rev-vdW-DF2's also tested for a magnet, and the other methods have spin only where it found one. Wavenumbers are with the slab held still, so by the reduced mass the stretch of a bond to one of its atoms is too low, by up to about half where that atom is much the lighter. Reactants and products are each at their lowest found, and apart, from runs that aren't among those timed here. Free molecules and solids were relaxed in rev-vdW-DF2 too, in cells and meshes of their own, and each method has one cutoff for them and the slab. Atoms count as bonded within 1.22 times the sum of their covalent radii plus 0.1 Å, and hollows of different stacking aren't told apart.", "search": "The learned potential PET-MAD began 18 scans and 40 guesses with the bonds half made, and refined the lowest, which it also tried at 24 other places. Another learned potential climbed from 32 copies of the lowest tops. DFT tried 4 of the lowest paths, and a lower one may exist. Moves between sites and conformers are taken to be faster than the step. One calculator jumped between all these structures, which is the likely cause of any warning on its trajectory's energy.", "known_errors": ["Against 15 barriers of small molecules on Ru, Rh, Ir and NiAl, derived from measurements (three are those of functionals that match molecular beams, one of them RPBE), the mean absolute error was 0.41 eV (46% of the mean size) in rev-vdW-DF2, 0.50 (55%) in r²SCAN+rVV10, 0.35 (39%) in optB88-vdW and 0.16 (18%) in RPBE. On average rev-vdW-DF2 put the 7 from the gas 0.56 eV (77%) too low, the 5 splittings on the surface 0.29 eV (31%) too low and the 3 recombinations 0.28 eV (22%) too high. In rev-vdW-DF2, 29 differences between them of over 0.2 eV (0.87 on average) were 58% off, and 86% had the right sign. So rev-vdW-DF2 missed our pass mark (0.2 eV and 25%, with differences under 50% off and 85% right in sign). RPBE met it. Trends between faces are barely tested. No measured case had a halogen, a precursor or a large ligand, or was on Mo or a silicide.", "A random 162 steps were searched again on PET-MAD alone, about three times as hard and from another seed. In rev-vdW-DF2 its top was over 0.1 eV lower (about 14% of a typical barrier) in 24, and that much higher in 11. Only 10 of the lower ones were converged saddles that lead to the products, and those were at most 0.5 eV lower.", "As a test of the program alone, VASP made r²SCAN+rVV10 single points on the same structures for 1099 steps of smaller fragments without spin. Its barriers differed from our DFT code's by a mean 0.004 eV (0.6% of their mean size), and by at most 0.03."], "outcome": "The top is a saddle that was converged on DFT's forces, with a negative curvature along its mode. DFT relaxations from its two sides gave the structures before and after it. Those could stop at 0.05 eV/Å, so either may be a shelf and no true minimum.", "top_above_the_reactants_eV": {"rev-vdW-DF2": 0.29, "r²SCAN+rVV10": 0.43, "optB88-vdW": 0.22, "RPBE": 0.42, "range": "0.21 eV, 62% of their mean size (0.21 eV without RPBE)"}, "top_above_the_free_molecule_eV": {"rev-vdW-DF2": -1.21, "r²SCAN+rVV10": -1.25, "optB88-vdW": -1.38, "RPBE": 0.18, "range": "1.56 eV, 155% of their mean size (0.17 eV without RPBE)", "signs": "differ, but only by RPBE's"}, "reaction_energy_eV": {"rev-vdW-DF2": -1.08, "r²SCAN+rVV10": -0.96, "optB88-vdW": -1.26, "RPBE": -0.95, "range": "0.31 eV, 29% of their mean size (0.30 eV without RPBE)", "signs": "agree"}, "rates": {"about": "By transition-state theory, at kT/h over the highest in free energy of the top and the two sides, with no tunnelling, diffusion or count of equivalent paths. Where two fragments meet, a constant is per site, and is to be multiplied by both coverages. The adsorbate's atoms vibrate harmonically on a rigid slab, with imaginary modes and those under 50 cm⁻¹ raised to that, which understates the entropy of what is loosely bound.", "°C": [200, 300, 400], "forward": {"rev-vdW-DF2_zero_point_change_to_the_top_eV": -0.17, "rev-vdW-DF2_prefactor_over_the_top_at_300_°C_per_s": "3.6e+12", "log10_rate_constant_per_s": {"rev-vdW-DF2": [11.3, 11.5, 11.7], "r²SCAN+rVV10": [9.8, 10.3, 10.7], "optB88-vdW": [12.0, 12.1, 12.2], "RPBE": [9.8, 10.4, 10.7], "range": [2.2, 1.8, 1.5], "range_without_RPBE": [2.2, 1.8, 1.5]}}, "backward": {"rev-vdW-DF2_zero_point_change_to_the_top_eV": -0.05, "rev-vdW-DF2_prefactor_over_the_top_at_300_°C_per_s": "4.8e+12", "log10_rate_constant_per_s": {"rev-vdW-DF2": [-1.3, 1.2, 2.9], "r²SCAN+rVV10": [-1.6, 0.9, 2.7], "optB88-vdW": [-2.5, 0.1, 2.0], "RPBE": [-1.4, 1.1, 2.8], "range": [1.2, 1.1, 0.9], "range_without_RPBE": [1.2, 1.1, 0.9]}}, "from_the_gas": {"about": "Of an ideal gas that is trapped at every collision, and then either leaves or takes this step, on 15 sites a nm².", "collisions_per_site_and_s_at_10_Pa": [8000.0, 7200.0, 6700.0], "log10_chance_per_collision": {"rev-vdW-DF2": [0.0, 0.0, 0.0], "r²SCAN+rVV10": [0.0, 0.0, 0.0], "optB88-vdW": [0.0, 0.0, 0.0], "RPBE": [-6.9, -6.7, -6.4], "range": [6.9, 6.7, 6.4], "range_without_RPBE": [0.0, 0.0, 0.0]}}}, "in_rev-vdW-DF2": {"apart": {"Hdmap*": "O to 1 Al; N to 1 Al", "dmap*": "O to 2 Al; N to 1 Al", "H*": "H to 1 Al"}, "along_the_path": {"before": {"eV_against_the_top_on_the_structures_mesh": -0.28, "parting_O7–H8_Å": 1.01, "bonded": "O to 1 Al; N to 1 Al"}, "top": {"eV_against_the_top_on_the_structures_mesh": 0.0, "parting_O7–H8_Å": 1.26, "bonded": "O to 1 Al; H to 1 Al; N to 1 Al"}, "after": {"eV_against_the_top_on_the_structures_mesh": -1.22, "parting_O7–H8_Å": 2.88, "bonded": "O to 1 Al; H to 1 Al; N to 1 Al"}}, "at_the_top": {"bonds_to_the_slab_Å": {"O7–Al(s)": [1.86], "H8–Al(s)": [1.94], "N12–Al(s)": [2.22]}, "own_bonds_Å": {"C1–C5": 1.53, "C5–O7": 1.43, "C5–C9": 1.52, "C9–N12": 1.5, "N12–C13": 1.49, "N12–C17": 1.49}, "bader_charge_e": -0.86, "bader_charges_e": {"C1": 0.02, "C5": 0.51, "O7": -1.24, "C9": 0.27, "N12": -1.09, "C13": 0.27, "C17": 0.27}, "work_function_eV": {"clean": 4.09, "with_it": 3.06}, "largest_move_of_a_slab_atom_Å": 0.3, "wavenumbers_cm-1": "1339i 62 78 82 122 163 182 209 224 228 297 314 334 359 375 440 479 504 519 621 804 858 896 926 975 1000 1046 1063 1076 1092 1132 1161 1172 1213 1279 1301 1348 1353 1367 1385 1403 1418 1423 1426 1433 1440 1445 1452 2886 2902 2906 2910 2939 2949 2984 2998 3004 3019 3026 3030", "structure_Å": "C1 0.00 0.00 3.63; H2 -0.75 0.80 3.61; H3 0.89 0.35 3.07; H4 0.29 -0.19 4.67; C5 -0.58 -1.26 2.99; H6 -1.44 -1.60 3.59; O7 -1.11 -0.96 1.70; H8 -2.28 -1.38 1.47; C9 0.48 -2.35 2.92; H10 1.32 -2.00 2.29; H11 0.87 -2.48 3.95; N12 0.07 -3.70 2.42; C13 -1.19 -4.14 3.07; H14 -1.10 -4.05 4.17; H15 -2.04 -3.55 2.71; H16 -1.37 -5.19 2.80; C17 1.15 -4.63 2.83; H18 0.93 -5.64 2.44; H19 1.22 -4.66 3.93; H20 2.11 -4.30 2.40; Al(s) -0.41 -0.36 0.08; Al(s) -3.70 -1.94 0.28; Al(s) -0.18 -3.98 0.23"}}, "notes": ["No barrier was sought between the gas and its adsorbed state."], "run_times": ["a search for a fragment's poses with the learned potential PET-MAD (135 atoms): 1,275 s on 16 vCPUs (Intel Xeon).", "a search for a step's saddles with the learned potential PET-MAD (135 atoms): 1,091 s on 16 vCPUs (Intel Xeon).", "rev-vdW-DF2 search for a saddle and its ends in our DFT code, with the learned potential PET-MAD choosing the steps, 2 runs (135 atoms): 536 to 1,045 s each on 16 vCPUs (AMD EPYC).", "rev-vdW-DF2 relaxation of a slab in our DFT code (115 atoms): 109 s on 16 vCPUs (Intel Xeon).", "rev-vdW-DF2 single point on a slab in our DFT code, with a search for lower electronic states, 3 runs (115 to 135 atoms): 36 to 521 s each on 16 vCPUs (AMD EPYC).", "r²SCAN+rVV10 single point on a slab in our DFT code, with a search for lower electronic states, 2 runs (115 to 135 atoms): 228 to 452 s each on 16 vCPUs (AMD EPYC, Intel Xeon).", "optB88-vdW single point on a slab in our DFT code, with a search for lower electronic states, 2 runs (115 to 135 atoms): 91 to 135 s each on 16 vCPUs (AMD EPYC, Intel Xeon).", "RPBE single point on a slab in our DFT code, with a search for lower electronic states, 2 runs (115 to 135 atoms): 59 to 85 s each on 16 vCPUs (AMD EPYC).", "searches for saddles and their ends with a learned potential, and not DFT (135 atoms): 24 s on one shared H100.", "rev-vdW-DF2 force constants of an adsorbate by finite differences in our DFT code, 4 runs (135 atoms): 790 to 2,140 s each on 16 vCPUs (AMD EPYC, Intel Xeon)."]}